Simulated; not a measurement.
{"formula": "NiIrSi2", "space_group": "Pmm2", "property": "plasma frequency and Fermi velocity", "method": {"name": "r²SCAN", "program": "The DFT code and BoltzTraP2 26.3.1", "known_error": "In our tests on 28 metals, its plasma frequencies missed the measured ones by 13% in the median and were mostly too high, most of all in the magnets Fe and FeSn, at 1.7 and 2.6 times the measured."}, "notes": ["BoltzTraP2 interpolated the bands from 640 irreducible k-points. The sums over the Fermi surface are at 300 K, without spin–orbit coupling. The plasma frequency is Drude's, unscreened. All electrons are taken to have one mean free path λ, which isn't calculated. Correlations that make electrons heavier are left out."], "structure": {"cell": {"a": 2.908, "b": 3.475, "c": 4.936}, "sites": [["Ni", "1a", 0, 0, 0], ["Ir", "1d", 0.5, 0.5, 0.3469], ["Si", "1a", 0, 0, 0.5357], ["Si", "1d", 0.5, 0.5, 0.848]], "relaxed_in": "r²SCAN", "starting_structure": "a calculated one from the Alexandria database"}, "values": {"plasma_frequency_eV": 4.8, "rms_fermi_velocity_1e5_m_per_s": 6.09, "resistivity_times_mean_free_path_1e-16_ohm_m2": 14.9, "lowest_plasma_frequency_eV": 3.85, "highest_plasma_frequency_eV": 5.48, "resistivity_times_mean_free_path_along_best_axis_1e-16_ohm_m2": 12.1, "resistivity_times_mean_free_path_along_worst_axis_1e-16_ohm_m2": 18.7}, "ground_state": {"method": "r²SCAN", "program": "dft", "energy_above_hull_meV_per_atom": 140, "magnetic_order": "none"}, "notes_on_the_results": {"notes": ["The plasma frequency is 5.48 eV along b, 4.93 along c and 3.85 along a, with a root mean square of 4.80. On their own k-mesh, these sums have 0.30 states per eV and atom at the Fermi level.", "The resistivity times λ is 12.1 × 10⁻¹⁶ Ω m² along b, 15.2 along c and 18.7 along a, with a harmonic mean of 14.9.", "The remaining notes are on the crystal's structure and ground state.", "Another structure of this formula, one from our own calculations in space group Pmn2_1, lies 140 meV per atom below the crystal."]}, "run_times": {"this_property": ["r²SCAN single point with band energies, 3 runs (4 atoms, 864 k-points): from 14 s (bands at 640 k-points) to 25 s (bands at 320 k-points) on 4 vCPUs (Intel Xeon), summing to 56 s.", "BoltzTraP2, band interpolation and Boltzmann transport, 2 runs (4 atoms, 2 bands): 6 s (244 irreducible k-points) and 6 s (640 irreducible k-points) on 4 vCPUs (AMD EPYC).", "Together these used 4.5 vCPU-minutes."]}}